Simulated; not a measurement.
{"fragment": "PF2", "formula": "PF2", "face": "Mo₃Si(110)", "about": "Part of a network of reactions for the thermal atomic layer deposition of Mo3Si on itself. The slab was cut from the crystal at rev-vdW-DF2's lattice (a = 4.891 Å), and is 6.7 Å thick, with its lowest 44% of atoms held and Si outermost. In rev-vdW-DF2 it had the lowest surface energy of 15 endings of 5 low-index faces that aren't polar, each in its smallest cell, at chemical potentials midway between those of the film's equilibria with its two neighbouring solids. In rev-vdW-DF2's tests of this slab with Cl, CO and an adatom, a finer k-mesh than the energies' moved an energy of adsorption by up to 0.008 eV (0.5%), a wider cell (where the site was the same) by 0.005 eV (0.3%), and more held layers by 0.05 eV (3.1%), where the percentages are of those energies' mean size.", "method": "Plane-wave PAW DFT. rev-vdW-DF2 made the structures and vibrations, from starts that learned potentials proposed, and r²SCAN+rVV10, optB88-vdW and RPBE are single points on those structures. optB88-vdW is close kin to rev-vdW-DF2, so their agreement shows little, and RPBE has no dispersion, so it binds large fragments too weakly. A star marks what is adsorbed. Each fragment is alone in its cell on a clean face, where a film that grows is crowded and rough. Energies are electronic, with no zero-point energy unless they say so. The slab is Mo48Si24, with its lowest 32 atoms held, in a cell of 1.35 nm² by 22.5 Å, with a dipole correction. Its k-mesh is 2×2 shifted for structures and 3×3 shifted for energies, which are extrapolated from a Gaussian smearing of 0.2 eV. Each energy had a search for lower electronic states. rev-vdW-DF2's also tested for a magnet, and the other methods have spin only where it found one. Free molecules and solids were relaxed in rev-vdW-DF2 too, in cells and meshes of their own, and each method has one cutoff for them and the slab. Atoms count as bonded within 1.22 times the sum of their covalent radii plus 0.1 Å, and hollows of different stacking aren't told apart. Wavenumbers are with the slab held still, so by the reduced mass the stretch of a bond to one of its atoms is too low, by up to about half where that atom is much the lighter.", "search": "The learned potential PET-MAD relaxed 112 starts, which were made by docking it at random sites. It then tried 64 changes to the lowest. Another learned potential relaxed 144 more starts. DFT relaxed 3 of the proposed structures.", "known_errors": ["Against 9 binding energies of H, O and small molecules on Ru, Rh and Ir, derived from measurements, the mean absolute error was 0.33 eV (29% of the mean size) in rev-vdW-DF2, 0.49 (43%) in r²SCAN+rVV10, 0.33 (29%) in optB88-vdW and 0.29 (25%) in RPBE. In rev-vdW-DF2, all of them were too strong. RPBE's error is mostly that of NH₃ and two alkanes, which it binds too weakly or not at all. In rev-vdW-DF2, 7 differences between them of over 0.2 eV (0.61 on average) were 25% off, and 100% had the right sign. So rev-vdW-DF2 missed our pass mark (0.2 eV and 25%, with differences under 50% off and 85% right in sign). Trends between faces are barely tested. No measured case had a halogen, a precursor or a large ligand, or was on Mo or a compound.", "A random 75 early fragments were searched again, about three times as hard and from another seed. In rev-vdW-DF2 that found a state over 0.1 eV lower (3% of a mean formation energy) in 6 of them, by at most 0.8 eV. The larger ones among them had had about 50 to 65 starts on PET-MAD, where later ones have 112."], "first_starts_that_became_something_else_on_PET-MAD": {"PF* + F*": 24, "2 F* + P*": 3}, "formation_energy_eV": {"reaction": "2 HF(g) + PH3(g) → PF2* + 2.5 H2(g)", "rev-vdW-DF2": -1.79, "r²SCAN+rVV10": -1.84, "optB88-vdW": -1.84, "RPBE": -1.07, "range": "0.77 eV, 47% of their mean size (0.05 eV without RPBE)", "signs": "agree"}, "in_rev-vdW-DF2": {"bonded": "P to 2 Mo and 2 Si", "bonds_to_the_slab_Å": {"P2–Mo(s)": [2.44, 2.44], "P2–Si(s)": [2.66, 2.67]}, "own_bonds_Å": {"F1–P2": 1.63, "P2–F3": 1.63}, "bader_charge_e": -0.57, "bader_charges_e": {"F1": -0.8, "P2": 1.02, "F3": -0.8}, "work_function_eV": {"clean": 4.7, "with_it": 5.14}, "d_band_centre_of_the_bonded_atoms_when_clean_eV": -0.28, "largest_move_of_a_slab_atom_Å": 0.18, "wavenumbers_cm-1": "89 102 118 199 213 307 402 692 732", "poses_and_their_eV_above_it_on_the_structures_mesh": [["P to 2 Mo and 2 Si", 0.0], ["P to 1 Mo and 1 Si", 0.14], ["P to 1 Mo and 1 Si", 0.18]], "structure_Å": "F1 0.00 0.00 2.63; P2 0.10 -1.16 1.50; F3 0.20 -2.33 2.63; Mo(s) -1.42 -1.29 -0.42; Mo(s) 1.61 -1.04 -0.42; Si(s) 0.14 -3.32 -0.07; Si(s) 0.05 0.99 -0.07"}, "run_times": ["a search for a fragment's poses with the learned potential PET-MAD (75 atoms): 418 s on 16 vCPUs (AMD EPYC).", "relaxations with a learned potential, and not DFT (75 atoms): 20 s on one shared H100.", "rev-vdW-DF2 relaxation of a slab, 4 runs (72 to 75 atoms): 31 to 110 s each on 16 vCPUs (AMD EPYC).", "rev-vdW-DF2 single point on a slab, with a search for lower electronic states, 3 runs (72 to 75 atoms): 19 to 394 s each on 16 vCPUs (AMD EPYC).", "r²SCAN+rVV10 single point on a slab, with a search for lower electronic states, 2 runs (72 to 75 atoms): 95 to 191 s each on 16 vCPUs (AMD EPYC).", "optB88-vdW single point on a slab, with a search for lower electronic states, 2 runs (72 to 75 atoms): 30 to 51 s each on 16 vCPUs (AMD EPYC).", "RPBE single point on a slab, with a search for lower electronic states, 2 runs (72 to 75 atoms): 39 to 61 s each on 16 vCPUs (AMD EPYC).", "rev-vdW-DF2 force constants of an adsorbate by finite differences in the DFT code (75 atoms): 314 s on 16 vCPUs (AMD EPYC)."]}